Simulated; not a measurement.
{"formula": "VRhGe", "space_group": "P4/nmm", "property": "optical response and colour of a metal", "method": {"name": "r²SCAN", "program": "dft", "known_error": "In our tests on 21 metals, its reflectance near 633 nm missed the measured one by 4 percentage points in the median, but by 19 to 28 in copper, TiN and AuAl₂, and in an earlier test by 38 in VN."}, "notes": ["The spectrum is that of independent particles, without local fields or spin–orbit coupling. The free electrons' damping isn't calculated, but taken as 0.1 eV. The transitions between bands are smeared by 0.1 eV, and their lifetimes, which would smooth peaks and dips, are left out.", "A reflectance is a flat surface's at normal incidence, and the colour is that of its mirror reflection in daylight. They and ε are means over polarisations. The film is free-standing and has that mean ε, and the sunlight is AM1.5G. The sphere is far smaller than the wavelength, and a value for a range is a mean over photon energy.", "These are the figures of the magnetic order that is given, and can change much with that order. The plasma energy and colour can be far off if the moments are false.", "The lowest plasmon is taken as the first energy at which ε₁ rises through zero with an ε₂ under 2, or under 5 if that zero is sharp. The strongest peak of energy loss can lie far higher. Over 8 eV ε₁ often grazes zero, so the plasmon can be many eV wide, and another zero could have counted. Its energy hasn't been tested against measurement."], "caution": "The crystal's structure or ground state is in some doubt; see the notes after the results.", "values": {"unscreened_plasma_energy_of_free_electrons_eV": 1.83, "least_unscreened_plasma_energy_over_polarisations_eV": 1.78, "polarisation_of_plasmon_and_onset": "none, as they are those of the mean ε", "lowest_plasmon_eV": 19.68, "interband_onset_eV": null, "reflectance_percent": {"450 nm": 53, "550 nm": 56, "633 nm": 61, "650 nm": 60}, "permittivity_at_633_nm": {"ε1": 2.8, "ε2": 35}, "interband_ε2": {"0.5 eV": 22, "0.75 eV": 19, "1 eV": 32, "1.25 eV": 42, "1.5 eV": 37, "2 eV": 34, "3 eV": 18, "5 eV": 11}, "colour_CIELAB": {"L*": 80, "a*": 2, "b*": 4, "C*": 4}, "sunlight_absorbed_by_an_opaque_piece_percent": 43, "daylight_through_a_10_nm_film_percent": 16, "width_of_hyperbolic_range_eV": 0.0, "absorption_of_a_small_sphere_in_water_um2_per_um3": {"400 to 700 nm": 11, "700 to 1350 nm": 2.8}, "mean_interband_ε2_from_800_to_2500_nm": 31}, "structure": {"origin_choice": 2, "cell": {"a": 3.585, "c": 6.613}, "sites": [["V", "2a", 0.75, 0.25, 0], ["Rh", "2c", 0.25, 0.25, 0.3441], ["Ge", "2c", 0.25, 0.25, 0.7105]], "relaxed_in": "r²SCAN", "starting_structure": "a calculated one from the Alexandria database"}, "ground_state": {"method": "r²SCAN", "program": "dft", "energy_above_hull_meV_per_atom": 36, "magnetic_order": "antiferromagnetic"}, "notes_on_the_results": {"notes": ["The free electrons' plasma energy is 1.83 eV (1.9 across c and 1.8 along c). The mean ε₁ first rises through zero at 0.27 eV, but with an ε₂ of 57 that is too damped to count as a plasmon. The lowest zero that is sharp, or has little loss, is the plasmon at 19.68 eV.", "Up to 8 eV, the mean ε₂ of the transitions between bands has a local peak of 42 at 1.2 eV. It is already over 1 at 0.3 eV, the lowest energy that is looked at, so no onset is given. A clear window, in which it stays under 1 just above the plasmon, is looked for only where the plasmon lies under 5 eV.", "At 633 nm, depending on the polarisation, it reflects 63% across c and 55% along c, a contrast of 9 points by the unrounded values.", "The absorption of a small sphere of it in water has no strong, clear peak between 0.5 and 5 eV, but rises to 40 μm² per μm³ by 5 eV. The sphere's plasmon needs ε₁ near −3.5 and a small ε₂.", "From 2.10 eV to 3.21 eV, ε₁ is negative for one polarisation and positive for another, and that is the widest of several such stretches. But to count as hyperbolic it has to be larger in size than ε₂ in both, and no such range is 0.05 eV wide. Within that stretch it comes nearest at 2.68 eV, where ε is −3.2 + 21i across c and 5.0 + 18i along c.", "The remaining notes are on the crystal's structure and ground state.", "The crystal lies 36 meV per atom above another structure of this formula, one built by analogy with a form of TaRhGe, in space group Pnma.", "Only some starts reach its moments, and DFT often gives such a metal moments that the real one lacks, so this one's may not be real."]}, "run_times": {"this_property": ["r²SCAN single point with independent-particle optics (6 atoms, 980 k-points, 245-point k-mesh for the optics, 93 bands, k·p interpolation between the k-points, spin-polarised): 99 s on 4 vCPUs (AMD EPYC)."]}}